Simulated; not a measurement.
{"what": "The least recoil energy that knocks ZrCl₂ off a surface, as in sputtering and in the ion step of plasma atomic layer etching", "surface": "bare monoclinic ZrO₂(-111), then modified (O replaced by 2 Cl: 9 in the cell, or 6.8 per nm²)", "kick": "It's given to the group ZrCl₂, led by its Zr, along the outward normal. All its atoms get the same velocity, whereas a real collision usually hits one. Of a recoil of the Zr alone, only 56% would be the motion of the group as a whole, so its threshold could be quite different.", "series": "Other records change the material, its ending, the modifier, its coverage, the kicked atoms or the angle.", "method": "Born–Oppenheimer molecular dynamics in plane-wave PAW DFT, with r²SCAN in VASP, a cutoff of 400 eV and no dipole correction. It has Γ alone, Gaussian smearing of 0.08 eV, whose free energy it follows, and the PAW files Cl, O and Zr_sv.", "search": "The kicked atoms are given one common velocity, and the rest start still, at 0 K. Velocity Verlet moves them on VASP's forces, with no thermostat and a time step that keeps each move under about 0.1 Å. As bonds stretch, the electrons are solved again from spin-polarised starts, and a lower state is taken. A trial near the threshold then goes back to about where that state became the lower. The energy that it still gains is added to the outward motion of the kicked atoms and their ligands. A trial ends once the leading atom has turned back, or has come clear, with whatever it carries, by 2.5 Å more than the covalent radii's sum and at least 4 Å, or by 0.8 Å less once it's over the whole slab and pulled by under 0.2 eV/Å. One that does neither in 1.6 ps or 700 steps, or that nears the slab's next image, counts as not leaving. One that is clear counts as leaving if it has energy to spare. That is its kinetic energy along the normal, less the binding that remains and the numerical drift of the total energy, of which a hot molecule, or one with atoms that weren't kicked, is charged only its rise's share. The binding comes from the slab and the fragment calculated apart, each neutral and as it stands. Kicks are tried until one that takes it off and one that doesn't lie within 6%. That assumes that a stronger kick never does less, which can fail where the atom runs into others or can take them with it. Where that seemed likely, a weaker kick was tried too.", "limits": "This is one site and one direction, and counts only the first flight. What leaves is taken to be neutral, and the electrons stay in their lowest state that was found. Their total spin is free to change, which a real flight may be too quick for, and would then cost more. There are no vibrations, which would spread the threshold, and no spin–orbit coupling, which would lower it for a heavy open-shell atom. It isn't the ion energy at which sputtering begins, since an ion passes on only part of its energy, and that has to be turned outwards.", "check_against_measurements": "Three thresholds in r²SCAN were checked against electron-beam damage. A threshold's largest part is the energy to free an atom, which was checked by 24 elements' cohesive energies, without zero-point or spin–orbit terms. In r²SCAN those are a mean of 0.36 eV (6%) off, and the differences between elements 0.51 eV (25%), of which 94% have the right sign. The three thresholds meet the marks that were set beforehand, and those differences miss theirs, of 20%. Neither check has a surface of this sort, so it's unchecked.", "slab": "Zr₃₆Cl₁₈O₆₃, over 133 Å². The slab was cut from the bulk crystal, with 3 trilayers, of which the lowest is held. Its back is bare and relaxed. The modified layer is the lowest, in r²SCAN+rVV10 in our DFT code, of those that learned potentials proposed after 29,757 trial structures. A plasma leaves a layer that is less ordered, and often thicker. Its lattice is r²SCAN+rVV10's, from our DFT code. Its free atoms were relaxed in r²SCAN in VASP, to a largest force of 0.04 eV/Å.", "threshold_in_r²SCAN": {"eV": 3.03, "between_eV": [3.03, 3.14], "found": "where the spare energy vanishes, by interpolation", "the_Zr_leaves_just_above_it_as": "Zr₂Cl₈"}, "the_kicked_atoms": {"about": "In r²SCAN, before the kick. Bonds are judged by distance, up to 1.25 times the covalent radii's sum, but none is counted between a compound's cations, and only one for an H on a non-metal. Bader's charges scatter by about 0.1 e between like atoms.", "kicked_mass_Da": 162.1, "depth_of_the_Zr_under_the_highest_atom_Å": 1.92, "bonds_to_the_rest_Å": {"Zr–Cl": [2.41, 2.57, 2.69, 2.69]}, "bonds_within_the_group_Å": {"Zr–Cl": [2.33, 2.34]}, "Bader_charges_e": {"the_kicked_Zr": 2.38, "the_whole_group": 1.27, "mean_of_the_atoms_that_hold_it": {"Cl": -0.67}}, "the_slab's_gap_on_these_k_points_eV": 3.49}, "frozen_removal_energy": {"about": "The energy to take the kicked atoms far away with every atom frozen, theirs and the slab's, as single points on the r²SCAN structure. The slab and the free atoms are each neutral, and each the lowest that a few starting spins led to. The other methods start from r²SCAN's electronic states, and only rVV10 has long-range dispersion. Nothing relaxes, so it's more than a desorption energy.", "eV": {"r²SCAN": 10.55, "r²SCAN+rVV10": 10.88, "PBEsol": 10.59, "RPBE": 9.27, "HSE06": 10.68}, "the_methods": "agree that it costs energy", "spread_eV": 1.61, "spread_%_of_r²SCAN's": 15.2, "moments_in_r²SCAN_μB": {"free ZrCl₂": 2, "the slab that is left": 1.99}}, "trials_in_r²SCAN": [{"kick_eV": 2.575, "outcome": "the Zr turned back", "after_fs": 710, "steps_calculated": 238, "highest_rise_of_the_group's_centre_Å": 3.71, "drift_of_the_total_energy_%_of_the_kick": 5.2}, {"kick_eV": 3.03, "outcome": "Zr₂Cl₈ comes clear, but would fall back", "after_fs": 920, "steps_calculated": 308, "highest_rise_of_the_group's_centre_Å": 4.76, "kinetic_energy_along_the_normal_eV": 0.11, "binding_that_remains_eV": 0.09, "spare_eV": 0.0, "drift_of_the_total_energy_%_of_the_kick": 5.6}, {"kick_eV": 3.14, "outcome": "Zr₂Cl₈ leaves", "after_fs": 947, "steps_calculated": 317, "highest_rise_of_the_group's_centre_Å": 5.32, "binding_that_remains_eV": 0.07, "spare_eV": 0.12, "drift_of_the_total_energy_%_of_the_kick": 5.7}, {"kick_eV": 3.255, "outcome": "ZrCl₄ leaves", "after_fs": 761, "steps_calculated": 255, "highest_rise_of_the_group's_centre_Å": 5.73, "kinetic_energy_along_the_normal_eV": 0.44, "binding_that_remains_eV": 0.03, "spare_eV": 0.38, "drift_of_the_total_energy_%_of_the_kick": 3.7}, {"kick_eV": 5.425, "outcome": "ZrCl₄ leaves", "after_fs": 356, "steps_calculated": 120, "highest_rise_of_the_group's_centre_Å": 5.61, "kinetic_energy_along_the_normal_eV": 2.44, "binding_that_remains_eV": 0.03, "spare_eV": 2.4, "drift_of_the_total_energy_%_of_the_kick": 0.4}, {"kick_eV": 9.042, "outcome": "ZrCl₄ leaves", "after_fs": 202, "steps_calculated": 75, "highest_rise_of_the_group's_centre_Å": 4.57, "kinetic_energy_along_the_normal_eV": 5.1, "binding_that_remains_eV": 0.01, "spare_eV": 5.06, "drift_of_the_total_energy_%_of_the_kick": 0.4}, {"kick_eV": 15.07, "outcome": "ZrCl₄ leaves", "after_fs": 159, "steps_calculated": 72, "highest_rise_of_the_group's_centre_Å": 4.93, "kinetic_energy_along_the_normal_eV": 9.19, "binding_that_remains_eV": 0.02, "spare_eV": 9.13, "drift_of_the_total_energy_%_of_the_kick": 0.4}], "the_slowest_flight_that_left": {"about": "In r²SCAN, after the kick of 3.14 eV. The rise, the kinetic energy and the pull are along the normal, for the centre of mass of the kicked atoms with any ligands that hung on them, less any that have broken away. Their moment is that within the PAW spheres, which hold only part of it.", "columns": ["fs", "rise_Å", "kinetic_energy_eV", "the_cell's_potential_energy_eV", "pull_back_eV_per_Å", "moment_μB"], "rows": [[29.04, 0.53, 2.32, 0.65, 2.49, 0.0], [62.04, 1.0, 1.23, 0.94, 1.29, 0.0], [104.04, 1.51, 1.25, 1.15, 1.13, 0.0], [155.04, 2.0, 0.47, 1.25, 0.0], [221.04, 2.51, 0.4, 1.3, 0.57, 0.0], [302.03, 3.01, 1.73, 0.13, 0.0], [389.03, 3.51, 0.3, 1.78, 0.09, 0.0], [476.03, 4.01, 0.15, 2.08, 0.99, 0.0], [731.02, 4.5, 0.17, 1.89, -0.43, 0.0], [851.02, 5.01, 0.13, 2.06, 0.54, 0.0]], "hardest_pull_eV_per_Å": 2.61, "at_a_rise_of_Å": 0.68, "as_Zr₂Cl₈_comes_clear": {"angle_from_the_normal_deg": 49, "kinetic_energy_of_its_sideways_motion_eV": 0.3, "kinetic_energy_of_its_rotation_and_vibration_eV": 0.39, "kinetic_energy_of_the_slab_eV": 0.21, "largest_move_of_an_atom_of_the_slab_Å": 0.74}}, "tests_of_the_method": {"The frozen removal energy in r²SCAN on a shifted 2×2 mesh": {"eV": 10.56, "difference_eV": 0.01, "difference_%": 0.1}}, "structure": {"about": "In Å, with atoms counted from 0.", "cell": [[11.97, 0.0, 0.0], [-4.981, 11.115, 0.0], [0.0, 0.0, 27.9]], "symbols": ["O", "O", "O", "O", "O", "O", "O", "O", "O", "Zr", "Zr", "Zr", "O", "O", "O", "Zr", "Zr", "Zr", "Zr", "Zr", "Zr", "O", "O", "O", "Zr", "Zr", "Zr", "O", "O", "O", "O", "O", "O", "O", "O", "O", "O", "O", "O", "O", "O", "O", "O", "O", "O", "Zr", "Zr", "Zr", "O", "O", "O", "Zr", "Zr", "Zr", "Zr", "Zr", "Zr", "O", "O", "O", "Zr", "Zr", "Zr", "O", "O", "O", "O", "O", "O", "O", "O", "O", "O", "O", "O", "O", "O", "O", "O", "O", "Zr", "Zr", "Zr", "O", "Zr", "Zr", "Zr", "Zr", "Zr", "Zr", "O", "O", "Zr", "Zr", "Zr", "O", "O", "O", "Cl", "Cl", "Cl", "Cl", "Cl", "Cl", "Cl", "Cl", "Cl", "O", "Cl", "Cl", "Cl", "Cl", "Cl", "Cl", "Cl", "Cl", "Cl"], "positions": [[-3.298, 10.642, 2.0], [2.352, 6.937, 2.0], [8.003, 3.232, 2.0], [5.032, 4.147, 2.446], [10.682, 0.442, 2.446], [-0.619, 7.852, 2.446], [4.436, 0.532, 2.537], [5.106, 7.942, 2.537], [-1.214, 4.237, 2.537], [-1.773, 9.757, 2.899], [3.877, 6.052, 2.899], [9.528, 2.347, 2.899], [2.582, 4.364, 2.926], [8.232, 0.659, 2.926], [-3.069, 8.069, 2.926], [3.832, 2.599, 3.155], [4.501, 10.009, 3.155], [-1.819, 6.304, 3.155], [0.657, 3.833, 3.431], [6.307, 0.128, 3.431], [6.976, 7.538, 3.431], [1.8, 2.027, 3.142], [2.47, 9.437, 3.142], [8.12, 5.732, 3.142], [0.589, 0.353, 3.428], [1.258, 7.762, 3.428], [6.909, 4.058, 3.428], [5.876, 2.143, 3.948], [6.546, 9.553, 3.948], [0.226, 5.848, 3.948], [0.108, 9.667, 4.149], [5.758, 5.962, 4.149], [-0.562, 2.257, 4.149], [-2.708, 10.508, 4.498], [2.943, 6.803, 4.498], [8.593, 3.098, 4.498], [3.769, 2.956, 5.132], [4.425, 10.413, 5.101], [-1.886, 6.633, 5.161], [1.037, 3.921, 5.514], [6.659, 0.213, 5.54], [7.397, 7.561, 5.528], [0.27, 0.332, 5.772], [0.915, 7.733, 5.748], [6.577, 4.034, 5.71], [5.562, 2.062, 6.076], [6.147, 9.507, 6.102], [-0.088, 5.787, 6.059], [4.241, 0.465, 6.345], [4.921, 7.839, 6.091], [-1.384, 4.196, 6.316], [0.412, 9.728, 6.339], [6.043, 6.0, 6.235], [-0.271, 2.328, 6.328], [-2.704, 10.965, 6.487], [2.973, 7.348, 6.502], [8.616, 3.56, 6.516], [-1.589, 9.137, 6.583], [4.121, 5.484, 6.652], [9.795, 1.767, 6.633], [2.844, 3.889, 6.742], [8.532, 0.122, 6.847], [-2.836, 7.532, 6.766], [1.799, 1.917, 7.109], [2.454, 9.336, 7.064], [8.062, 5.555, 7.197], [1.641, 5.672, 7.303], [7.35, 2.041, 7.269], [-3.998, 9.352, 7.344], [4.531, 3.014, 7.586], [-1.031, 6.712, 7.695], [0.387, 9.963, 8.453], [6.5, 3.95, 9.26], [-0.188, 2.865, 8.497], [-2.515, 11.055, 8.719], [3.081, 7.399, 8.595], [8.978, 3.528, 8.822], [2.564, 3.834, 8.9], [7.949, 0.101, 8.908], [-3.16, 7.415, 8.912], [1.583, 1.874, 9.206], [2.293, 9.213, 9.284], [7.91, 5.4, 9.347], [0.936, 7.631, 9.879], [2.007, 5.883, 9.418], [7.503, 1.981, 9.495], [-3.544, 9.353, 9.439], [4.585, 3.231, 9.639], [8.659, 9.518, 13.828], [-1.05, 7.079, 9.683], [5.583, 1.387, 9.239], [0.146, 5.26, 9.889], [-0.646, 10.995, 9.883], [8.854, 5.564, 14.075], [-1.209, 3.707, 10.037], [3.336, 1.734, 10.23], [-2.241, 5.477, 10.253], [-1.652, 9.072, 10.084], [6.066, 2.545, 11.735], [-2.608, 1.84, 11.229], [7.447, 3.901, 14.892], [10.136, 5.918, 15.997], [3.972, 9.014, 11.001], [10.047, 9.716, 15.681], [3.78, 5.279, 11.128], [7.328, 7.531, 14.716], [7.316, 5.593, 11.874], [10.095, -0.88, 7.557], [0.74, 2.71, 11.44], [9.873, 11.075, 12.395], [1.075, 10.235, 11.474], [6.924, 10.976, 14.369], [5.96, 6.966, 8.789], [-4.639, 8.824, 11.613], [-5.216, 11.25, 9.68], [10.563, 4.288, 12.955], [10.169, 7.564, 12.843]], "held_atoms": [0, 1, 2, 3, 4, 5, 6, 7, 8, 9, 10, 11, 12, 13, 14, 15, 16, 17, 18, 19, 20, 21, 22, 23, 24, 25, 26, 27, 28, 29, 30, 31, 32, 33, 34, 35], "kicked_atoms": [93, 100, 101], "direction_of_the_kick": [0, 0, 1], "moves_of_over_0.2_Å_by_the_end_of_the_trial_at_3.14_eV": {"Zr 88": [-0.31, 1.22, 2.42], "Zr 93": [0.53, 2.82, 5.68], "Zr 94": [-0.06, 0.12, -0.17], "Cl 98": [0.06, 0.21, -0.01], "Cl 99": [-0.05, 0.4, 0.13], "Cl 100": [2.16, 6.02, 6.5], "Cl 101": [1.36, 1.81, 3.2], "Cl 102": [0.04, 0.19, -0.06], "Cl 103": [-0.96, 2.43, 2.17], "Cl 105": [-0.16, 1.53, 4.13], "Cl 106": [-0.23, 0.48, -0.35], "Cl 108": [-0.13, 0.27, 0.01], "Cl 109": [-0.34, 0.4, 1.97], "Cl 111": [-0.79, -0.26, 1.29], "Cl 112": [0.04, 0.22, -0.18], "Cl 113": [0.56, 0.43, 0.21], "Cl 115": [-2.1, 2.08, 7.65], "Cl 116": [-0.64, 1.1, 3.87]}}, "run_times": ["r²SCAN relaxation in VASP (117 atoms): 1,401 s on 32 vCPUs (Intel Xeon).", "single point in VASP (r²SCAN), 10 runs (107 to 117 atoms): 182 to 1,134 s each on 32 vCPUs (AMD EPYC, Intel Xeon).", "single points of a free atom or molecule in VASP, in several spin states (r²SCAN), 7 runs (3 to 10 atoms): 228 to 847 s each on 16 vCPUs (AMD EPYC, Intel Xeon).", "a leg of a r²SCAN trajectory in VASP, 29 runs (117 atoms): 1,463 to 5,619 s each on 32 vCPUs (AMD EPYC, Intel Xeon).", "single points in VASP (r²SCAN, r²SCAN+rVV10, PBEsol, RPBE), 2 runs (114 to 117 atoms): 468 to 1,064 s each on 32 vCPUs (AMD EPYC).", "single points of a free atom or molecule in VASP, in several spin states (r²SCAN, r²SCAN+rVV10, PBEsol, RPBE) (3 atoms): 664 s on 16 vCPUs (Intel Xeon).", "r²SCAN single point in VASP, with Bader's charges by critic2 (117 atoms): 204 s on 32 vCPUs (AMD EPYC).", "single points in VASP (r²SCAN, HSE06), 2 runs (114 to 117 atoms): 1,164 to 3,400 s each on 32 vCPUs (AMD EPYC).", "single points of a free atom or molecule in VASP, in several spin states (r²SCAN, HSE06) (3 atoms): 348 s on 16 vCPUs (AMD EPYC)."]}